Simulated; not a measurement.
{"property": "core-level binding energies and their shifts (XPS)", "surface": "TiN(111), with a full layer of NH in the places of the next N", "species": "AlMe2(OiPr) (isopropoxodimethylaluminium), adsorbed whole. Its Al is bonded to 1 N of the surface. It accepts 1 hydrogen bond. Within the slab 1 Ti–H bond formed.", "structure_from": "r²SCAN+rVV10 in our DFT code relaxed it, after a search with a learned potential. It's the lowest structure found in which the adsorbate stays whole, and its reactions, which may lead lower, weren't searched for. In that functional it lies at -1.39 eV from the clean slab and the free adsorbate.", "series": ["Core levels after adsorption of compounds of Al on TiN(111), with a full layer of NH in the places of the next N, changing the ligands", "Core levels after adsorption of AlMe2(OiPr) on NHx-ended nitrides, changing the nitride", "Core levels after adsorption of AlMe2(OiPr) on TiN(111), changing how the surface is ended"], "slab": "The slab was cut from the bulk crystal, with 7 atomic layers, of which 4 are Ti. The lowest 3 are held at the bulk's places. A held layer of O covers its back. Here its cell has 48 Ti, 48 N, 25 H, 13 O, Al and 5 C in all, on 0.93 nm², which makes 1.08 of the added species per nm². The full, ordered layer is an idealised ending.", "definition": "A binding energy is the energy that takes one electron out of that atom's core shell, with the other electrons relaxed and the nuclei held, as in the main line of an X-ray photoelectron spectrum (XPS). It counts from the Fermi level. For a shift from a gas, the clean face's work function is added. A shift is this line less the other, so that a positive one is a higher binding energy. Its initial-state part is the change in the depth of the shell's Kohn–Sham level without a hole, and its final-state part is the rest, which is negative where the hole is better screened. Satellites, multiplets and vibrations are left out.", "method": "Plane-wave PAW DFT in VASP 6.6.1, in r²SCAN, RPBE and PBEsol, all on that one structure, with a cutoff of 450 eV, real-space projectors, Gaussian smearing of 0.15 eV, a shifted 3×3 mesh, and the Coulomb kernel cut off across the vacuum. The PAW files are Ti_sv, N_GW, H, O, Al_GW and C. Each energy is the difference of two self-consistent total energies, with and without the hole (ΔSCF). The hole is spherical and has no spin, and the rest of the core is frozen. The runs have no spin. The electron goes to the Fermi level. Our own classical correction, for a charge and its mirror image with the calculated dipole, takes out the repulsion of the hole's periodic images. Charges are Bader's, from critic2, and count the hole's own. They're only a rough guide to a shift, since a hole makes its atom's basin swell, and the border between two atoms of one element moves easily. So a species' gain of Bader electrons overstates what the hole draws from the slab, most of all where its atom is bonded to the surface. A bond here is a distance within about 0.4 Å of the sum of two covalent radii.", "scale": "The calculation gives only differences, so each functional is made to match one measured line of each element, which no shift depends on: Al 2p3/2 at 72.7 eV from the Fermi level in aluminium (as given by Preobrajenski et al., 2021); O 1s at 539.9 eV in H2O gas (as given by Ozaki et al., 2016); C 1s at 290.84 eV in CH4 gas (as given by Wang and Chong, 2025); N 1s at 405.52 eV in NH3 gas (as given by Jana and Herbert, 2023); Ti 2p3/2 at 453.8 eV from the Fermi level in titanium (as given by the X-Ray Data Booklet).", "known_errors": "Our lab check was on faces of metals, clean and with atoms or small molecules. r²SCAN missed 19 measured shifts of the substrate's own top atoms by 0.07 eV on average, or 20% of their mean size (RPBE by 0.06 eV and PBEsol by 0.06 eV), and by 0.1 at most, and had the right sign in 15 of the 15 of 0.2 eV or more. It missed 34 binding energies by 0.20 eV on average, or 0.05% (RPBE by 0.26 eV and PBEsol by 0.27 eV), and by 0.7 at most. In a change of those from one species or surface to another it missed by 0.29 eV, or 23% of the changes' mean size. That met our own marks. It had no case like this one, with such a species on this sort of substrate, so these values' errors may be larger. The scale of Al and Ti is set in a metallic crystal, and carries over to other materials less well. On such scales r²SCAN's binding energies of gases were off from measurements by -0.1 to +0.1 eV for Sn, -1.2 to -0.3 eV for Ti, -1.1 to -0.3 eV for Cr, +0.3 to +0.4 eV for Fe and +0.2 to +0.9 eV for Co (at most 0.3%), and no other element was tested. A distance between such a line and another element's has that error too, and shifts between like compounds should be surer. On the molecules by which we chose the PAW files, r²SCAN's shifts differed on average from those of all-electron PySCF, whose whole core relaxes, by 0.15 eV for Al (6%; 6 molecules; 0.09 eV in the final-state part alone), 0.03 eV for O (2%; 8 molecules; 0.05 eV in the final-state part alone), 0.05 eV for C (1%; 10 molecules; 0.03 eV in the final-state part alone), 0.04 eV for N (1%; 8 molecules; 0.02 eV in the final-state part alone) and 0.09 eV for Ti (3%; 3 molecules; 0.10 eV in the final-state part alone). In tests on Al, Cu or Ru, a line moved by 0.02 eV on average and 0.07 at most with the holes twice as far apart, at the same coverage (6 holes, in PBEsol); by 0.01 eV on average and 0.02 at most with a finer k-mesh (6 holes, in PBEsol); by 0.04 eV on average and 0.14 at most with a cutoff of 600 eV and exact projectors (6 holes, in r²SCAN). At the top of a tall species the holes' distance moved one by 0.11 eV. No thicker slab of a metal was tested. No shift of a surface species from a free molecule was checked against measurements, and such a one also has the error of the face's vacuum level. The lines are for this coverage, and include the field of the species in the other cells. In three PBEsol tests outside metals, a quarter of the coverage moved a line by 0.14 to 0.37 eV, or 14 to 27% of the species' change to the vacuum level. A line also depends on its structure: bonds 0.02 Å shorter moved one molecule's Hf 4f by 0.22 eV.", "substrate": {"about": "Its own lines are of a hole in a supercell of 128 atoms of the bulk crystal, at the slab's calculated lattice. The scales' crystals have lattices of their own, so even a pure metal's line can differ a little from the one that sets its scale.", "binding_energy_eV": {"Ti 2p3/2": {"r²SCAN": 454.73, "RPBE": 454.75, "PBEsol": 454.76}, "N 1s": {"r²SCAN": 397.22, "RPBE": 397.22, "PBEsol": 397.43}}, "clean_face's_work_function_eV": {"r²SCAN": 2.43, "RPBE": 2.39, "PBEsol": 2.54}, "work_function_with_the_species_in_r²SCAN_eV": 3.67}, "lines": [{"line": "Al 2p3/2", "atom": "Al1", "which_is": "Al in AlMe2(OiPr), bonded to O and 2 C, and to N of the surface", "atoms_like_it_with_itself": 1, "bond_lengths_ang": {"O": [1.77], "C": [1.99, 2.0], "surface N": [1.98]}, "height_over_the_clean_face's_outermost_heavy_atom_ang": 2.1, "doubt": "With a hole in every cell the work function is under 2 eV, so the species probably draws too many electrons. In one such test, putting the holes twice as far apart cut those by 30%, and the line by 0.11 eV.", "binding_energy_eV": {"r²SCAN": 73.13, "RPBE": 73.07, "PBEsol": 72.98}, "shifts": [{"from": "free AlMe2(OiPr)'s Al bonded to O and 2 C", "eV": {"r²SCAN": -3.87, "RPBE": -3.89, "PBEsol": -3.86}, "initial-state_part_in_r²SCAN_eV": -1.96, "final-state_part_in_r²SCAN_eV": -1.91}], "in_r²SCAN": {"bader_charge_without_and_with_the_hole_e": [2.36, 2.55], "species'_gain_of_bader_electrons_with_the_hole": 0.37, "correction_for_the_hole's_images_already_included_eV": -0.15}}, {"line": "O 1s", "atom": "O2", "which_is": "O in AlMe2(OiPr), bonded to C and Al", "atoms_like_it_with_itself": 1, "bond_lengths_ang": {"C": [1.41], "Al": [1.77]}, "hydrogen_bonds": ["accepted from N, 1.70 Å from the H"], "height_over_the_clean_face's_outermost_heavy_atom_ang": 2.4, "doubt": "With a hole in every cell the work function is under 2 eV, so the species probably draws too many electrons. In one such test, putting the holes twice as far apart cut those by 30%, and the line by 0.11 eV.", "binding_energy_eV": {"r²SCAN": 531.32, "RPBE": 531.22, "PBEsol": 531.39}, "shifts": [{"from": "free AlMe2(OiPr)'s O bonded to C and Al", "eV": {"r²SCAN": -3.04, "RPBE": -3.09, "PBEsol": -2.99}, "initial-state_part_in_r²SCAN_eV": -1.49, "final-state_part_in_r²SCAN_eV": -1.55}], "in_r²SCAN": {"bader_charge_without_and_with_the_hole_e": [-1.37, -0.78], "species'_gain_of_bader_electrons_with_the_hole": 0.23, "correction_for_the_hole's_images_already_included_eV": -0.22}}, {"line": "C 1s", "atom": "C3", "which_is": "C in AlMe2(OiPr), bonded to 3 H and Al", "atoms_like_it_with_itself": 2, "bond_lengths_ang": {"H": [1.1, 1.1, 1.1], "Al": [2.0]}, "height_over_the_clean_face's_outermost_heavy_atom_ang": 3.0, "doubt": "With a hole in every cell the work function is under 2 eV, so the species probably draws too many electrons. In one such test, putting the holes twice as far apart cut those by 30%, and the line by 0.11 eV.", "binding_energy_eV": {"r²SCAN": 283.93, "RPBE": 283.92, "PBEsol": 283.96}, "shifts": [{"from": "free AlMe2(OiPr)'s C bonded to 3 H and Al", "eV": {"r²SCAN": -3.21, "RPBE": -3.26, "PBEsol": -3.17}, "initial-state_part_in_r²SCAN_eV": -1.68, "final-state_part_in_r²SCAN_eV": -1.53}], "in_r²SCAN": {"bader_charge_without_and_with_the_hole_e": [-0.62, -1.34], "species'_gain_of_bader_electrons_with_the_hole": 0.27, "correction_for_the_hole's_images_already_included_eV": -0.21}}, {"line": "C 1s", "atom": "C4", "which_is": "C in AlMe2(OiPr), bonded to H, O and 2 C", "atoms_like_it_with_itself": 1, "bond_lengths_ang": {"H": [1.1], "O": [1.41], "C": [1.52, 1.52]}, "height_over_the_clean_face's_outermost_heavy_atom_ang": 3.6, "doubt": "With a hole in every cell the work function is under 2 eV, so the species probably draws too many electrons. In one such test, putting the holes twice as far apart cut those by 30%, and the line by 0.11 eV.", "binding_energy_eV": {"r²SCAN": 287.18, "RPBE": 287.05, "PBEsol": 287.12}, "shifts": [{"from": "free AlMe2(OiPr)'s C bonded to H, O and 2 C", "eV": {"r²SCAN": -2.28, "RPBE": -2.35, "PBEsol": -2.28}, "initial-state_part_in_r²SCAN_eV": -1.18, "final-state_part_in_r²SCAN_eV": -1.1}], "in_r²SCAN": {"bader_charge_without_and_with_the_hole_e": [0.6, -0.52], "species'_gain_of_bader_electrons_with_the_hole": 0.34, "correction_for_the_hole's_images_already_included_eV": -0.21}}, {"line": "C 1s", "atom": "C5", "which_is": "C in AlMe2(OiPr), bonded to 3 H and C", "atoms_like_it_with_itself": 2, "bond_lengths_ang": {"H": [1.09, 1.09, 1.1], "C": [1.52]}, "height_over_the_clean_face's_outermost_heavy_atom_ang": 3.6, "doubt": "With a hole in every cell the work function is under 2 eV, so the species probably draws too many electrons. In one such test, putting the holes twice as far apart cut those by 30%, and the line by 0.11 eV.", "binding_energy_eV": {"r²SCAN": 285.63, "RPBE": 285.53, "PBEsol": 285.52}, "shifts": [{"from": "free AlMe2(OiPr)'s C bonded to 3 H and C", "eV": {"r²SCAN": -2.23, "RPBE": -2.34, "PBEsol": -2.26}, "initial-state_part_in_r²SCAN_eV": -1.06, "final-state_part_in_r²SCAN_eV": -1.17}], "in_r²SCAN": {"bader_charge_without_and_with_the_hole_e": [0.02, -1.12], "species'_gain_of_bader_electrons_with_the_hole": 0.37, "correction_for_the_hole's_images_already_included_eV": -0.17}}, {"line": "N 1s", "atom": "N6", "which_is": "surface N bonded to H and 3 Ti, and to Al of the species", "atoms_like_it_with_itself": 1, "bond_lengths_ang": {"H": [1.04], "Ti": [2.11, 2.13, 2.25], "species Al": [1.98]}, "hydrogen_bonds": ["donated to N, 2.11 Å from the H"], "height_over_the_clean_face's_outermost_heavy_atom_ang": 0.2, "binding_energy_eV": {"r²SCAN": 397.03, "RPBE": 396.96, "PBEsol": 397.13}, "shifts": [{"from": "the substrate's own line", "eV": {"r²SCAN": -0.19, "RPBE": -0.25, "PBEsol": -0.31}, "initial-state_part_in_r²SCAN_eV": -0.83, "final-state_part_in_r²SCAN_eV": 0.64}], "in_r²SCAN": {"bader_charge_without_and_with_the_hole_e": [-1.73, -1.49], "correction_for_the_hole's_images_already_included_eV": -0.01}}], "agreement_of_the_functionals": {"shifts_whose_sign_they_agree_on": 6, "shifts_whose_sign_they_disagree_on": 0, "their_mean_span": "0.09 eV, or 4% of the shifts' mean size"}, "clean_face's_top_atoms'_binding_energies_in_r²SCAN_eV": ["N bonded to H and 3 Ti, 0.0 Å deep: 396.56", "N bonded to 6 Ti, 2.3 Å deep: 397.12"], "structure": {"about": "In Å, with z along the outward normal. The atoms with lines are numbered, and the rest of the species and the slab's nearest atoms follow.", "cell_ang": [[10.347, 0.0, 0.0], [-5.174, 8.961, 0.0], [0.0, 0.0, 24.0]], "atoms": ["Al1 0.00 0.00 0.00", "O2 -0.23 -1.74 0.25", "C3 1.67 0.67 0.86", "C4 0.01 -2.47 1.44", "C5 1.43 -3.02 1.43", "N6 0.40 0.19 -1.93", "C -1.57 0.92 0.80", "H -1.56 2.02 0.75", "H -1.52 0.68 1.87", "H -2.55 0.58 0.47", "H 1.64 0.47 1.94", "H 1.77 1.77 0.78", "H 2.62 0.25 0.50", "C -1.02 -3.59 1.54", "H 1.64 -3.59 2.34", "H 2.15 -2.21 1.36", "H 1.55 -3.69 0.57", "H -0.11 -1.81 2.31", "H -2.03 -3.18 1.50", "H -0.89 -4.28 0.70", "H -0.91 -4.16 2.46", "H 1.31 0.56 -1.59", "H 0.24 -2.55 -1.17", "H -2.16 1.72 -1.14", "Ti -1.31 0.25 -3.16", "Ti 1.26 -1.28 -3.21", "H 3.01 4.77 -1.13", "Ti 1.26 1.79 -3.27", "H 2.95 -1.29 -1.12", "H 3.01 1.79 -1.12", "H 3.00 -4.23 -1.12", "H -2.12 -1.38 -1.12", "H 0.40 -5.74 -1.12", "N 0.40 -2.77 -2.17", "H 0.41 3.19 -1.12", "H -4.77 0.25 -1.12", "N -2.19 1.75 -2.16", "N -2.18 -1.25 -2.13", "N 2.98 -1.24 -2.13", "N 2.97 1.73 -2.13", "N -0.46 -1.24 -4.44", "N 2.12 0.24 -4.43", "N 0.40 3.24 -2.14", "N -0.46 1.74 -4.44", "N 2.99 4.73 -2.14"]}, "run_times": ["the ground state of a slab in VASP, in PBEsol and then RPBE and then r²SCAN (140 atoms): 2,228 s on 16 vCPUs (Intel Xeon).", "a core hole of a slab in VASP, in PBEsol and then RPBE and then r²SCAN, 6 runs (140 atoms): 2,744 to 4,355 s each on 16 vCPUs (AMD EPYC, Intel Xeon)."]}